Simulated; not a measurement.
{"formula": "YTi2O5", "space_group": "Pmmn", "property": "relaxed structure and formation energy", "method": {"name": "r²SCAN+U (U = 1.4 eV on Ti)", "program": "dft", "known_error": "On oxides and halides with a U in our tests, it missed measured formation enthalpies by 0.03 eV per atom and volumes by 1% on average. Its competing phases and elements may have used any of our builds. Put on one zero, their energies agreed within 0.13 meV per atom in nine of ten, but about one magnetic run in fifty ended in another state."}, "notes": ["A learned potential took the relaxation's first steps, and DFT finished it. No distortion of lower symmetry was looked for, except any that an order of spins or orbitals brings, so the crystal may be unstable against one.", "The hull is built from a list of measured and predicted phases of these elements, in the same method. Most of those were relaxed by a learned potential and then loosely by DFT, which in a few left the potential's cell as it was.", "The energies of the metals with a U, and of O₂, F₂ and Cl₂, each have a shift that is fitted to measured formation enthalpies.", "A label such as O1 counts that element's sites, in the structure's order.", "The formation energy is relative to hcp Y (ferromagnetic in r²SCAN, unlike the real metal; the moments lower that metal by about 40 meV per Y atom), Ti's fitted energy and O₂'s fitted energy.", "Our list of phases has no other structure of this formula, so none was compared.", "r²SCAN+U can choose the wrong magnetic order, or give one to a crystal that really has none.", "A U can give moments to a compound with one d electron that really has none, as it does the metal SrVO₃, and VO₂, whose ions really pair."], "caution": "Some of these results are doubtful; see the notes after them.", "values": {"formation_energy_eV_per_atom": -3.429, "energy_above_hull_meV_per_atom": 87, "band_gap_eV": 0.0, "states_at_fermi_level_per_eV_per_atom": 0.26, "unenhanced_sommerfeld_coefficient_mJ_per_K2_per_mol_of_atoms": 0.62, "density_g_per_cm3": 4.32, "volume_Å3_per_atom": 12.72, "magnetic_order": "ferromagnetic", "kind_of_order_is_decided_in_this_method": false, "net_moment_μB_per_formula_unit": 1.0, "dimensions_of_bonding": 3, "is_polar": false, "nearest_neighbours_Å": {"Ti–O": 1.78, "Y–O": 2.32}, "neighbours": {"Y": "8 O (2 at 2.32, 4 at 2.41 and 2 at 2.43 Å)", "Ti": "5 O (1 at 1.78, 3 at 1.97 and 1 at 2.05 Å)", "O1": "2 Ti at 1.97 Å (135° apart) and 2 Y at 2.32 Å", "O2": "3 Ti (2 at 1.97 and 1 at 2.05 Å) and 1 Y at 2.43 Å", "O3": "1 Ti at 1.78 Å and 2 Y at 2.41 Å"}, "shortest_distances_of_other_pairs_Å": {"Ti–Ti": 3.04, "Y–Ti": 3.39, "Y–Y": 3.52}, "lowest_mixture_of_other_formulas": [{"formula": "Y3Ti4O12", "space_group": "Pnma", "share_of_atoms": 0.792, "formation_energy_eV_per_atom": -3.613, "structure_is_by_analogy": true}, {"formula": "Ti2O3", "space_group": "Immm", "share_of_atoms": 0.208, "formation_energy_eV_per_atom": -3.146, "structure_is_from": "OQMD"}], "energy_above_that_mixture_meV_per_atom": 87}, "structure": {"origin_choice": 2, "cell": {"a": 3.516, "b": 11.726, "c": 4.937}, "sites": [["Y", "2a", 0.25, 0.25, 0.1562], ["Ti", "4e", 0.25, 0.5944, 0.3861], ["O", "2b", 0.25, 0.75, 0.5377], ["O", "4e", 0.25, 0.0794, 0.4361], ["O", "4e", 0.25, 0.6353, 0.0393]], "relaxed_in": "r²SCAN+U (U = 1.4 eV on Ti)", "before_relaxation": {"source": "a calculated one from the Alexandria database", "space_group": "Pmmn", "origin_choice": 2, "cell": {"a": 3.54, "b": 11.941, "c": 4.96}, "sites": [["Y", "2a", 0.25, 0.25, 0.1222], ["Ti", "4e", 0.25, 0.5948, 0.4218], ["O", "2b", 0.25, 0.75, 0.5767], ["O", "4e", 0.25, 0.08, 0.4133], ["O", "4e", 0.25, 0.6371, 0.0772]]}}, "notes_on_the_results": {"notes": ["The states at the Fermi level are averaged over about 0.1 eV. Its bands overlap so little that this average may be what gives it most of them, so they and the Sommerfeld coefficient are only rough.", "Through its 8 O, Y shares faces with 2 Y, edges with 4 Ti, and corners with 6 Ti. Through its 5 O, Ti shares edges with 2 Y and 2 Ti, and corners with 3 Y and 3 Ti (Ti–O–Ti 126 to 135°).", "The magnetic order is undecided, since the lowest states are too close to rank with confidence.", "Occupations of the d shells' natural orbitals, out of 1 for each spin, with U = 1.4 eV on Ti: Ti, majority 0.56, 0.27, 0.22, 0.20, 0.18 and minority 0.24, 0.21, 0.19, 0.17, 0.09.", "The electrons with a U may settle in several states, and this is the lowest that a search found in this cell.", "It has no gap, as the valence and conduction bands overlap, by at least 0.12 eV.", "The crystal comes out as a metal with its U, which suits insulators: a U favours moments, and an order of charges or orbitals that would open a gap can be missed."]}, "run_times": {"relaxation_and_ground_state": ["The learned potential PET-MAD, first guess at the structure, which DFT may not use (16 atoms): 11 s on 4 vCPUs (AMD EPYC).", "r²SCAN+U single point, 9 runs (16 atoms): from 8 s (24 k-points, spin-polarised, light settings) to 58 s (420 k-points, spin-polarised) on 4 vCPUs, summing to 3.1 min.", "r²SCAN+U single point, 16 runs (spin-polarised): from 8 s (16 atoms, 160 k-points, light settings) to 63 s (32 atoms, 256 k-points) on 16 vCPUs (AMD EPYC), summing to 5.4 min.", "r²SCAN+U search for the lowest filling of the orbitals, 2 runs (16 atoms, 18 k-points, spin-polarised, light settings): 13 to 36 s each on 4 vCPUs.", "r²SCAN+U relaxation, 2 runs (spin-polarised): 29 s (16 atoms, 216 k-points, 8 steps) and 68 s (32 atoms, 96 k-points, 7 steps) on 16 vCPUs (AMD EPYC).", "r²SCAN+U relaxation (32 atoms, 48 k-points, spin-polarised, 8 steps): 2.8 min on 4 vCPUs (Intel Xeon 6975P-C).", "r²SCAN+U single point with band energies, 4 runs (16 atoms, 512 k-points, spin-polarised): from 16 s (bands at 28 k-points) to 40 s (bands at 648 k-points) on 16 vCPUs (AMD EPYC), summing to 1.8 min.", "Together these used 2.8 vCPU-hours."]}}